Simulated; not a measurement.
{"formula": "Na2OsBr6", "space_group": "P2_1/c", "property": "effective masses", "method": {"name": "r²SCAN+rVV10 without spin–orbit coupling or phonons, as the bare bands' conductivity masses, averaged over each edge's carriers at 300 K", "program": "The DFT code and BoltzTraP2 26.3.1"}, "notes": ["A carrier's mass is the harmonic mean over directions.", "The distance to the next band is the least at one k-point, among the states within 0.1 eV of the edge.", "Spin–orbit coupling on its heavy atoms can change the masses markedly.", "The moments are held in their order, which a real crystal may have lost at 300 K. Another order, even of nearly the same energy, can halve or double a heavy mass.", "Values are capped at 50 mₑ. A heavier mass is only rough, and the interpolation's noise can make it far too light.", "The remaining notes are on the crystal's structure and ground state.", "Without a U, the gap in r²SCAN+rVV10 of a compound with moments on an open d shell can be several times too narrow.", "The magnetic orders were compared without spin–orbit coupling, which is strong on Os, and can change which is lowest.", "r²SCAN+rVV10 can choose the wrong magnetic order, or give one to a crystal that really has none."], "caution": "Some of these results are doubtful; see the notes after them.", "values": {"electron_mass_mₑ": 23, "electron_masses_by_direction_mₑ": {"normal to the ab plane": 12, "along a": 29, "along b": "over 50"}, "electron_density_of_states_mass_mₑ": 14, "effective_density_of_conduction_states_at_300_K_per_cm3": 1.3e+21, "distance_to_the_next_conduction_band_of_its_spin_eV": 0.0, "hole_mass_mₑ": 7.4, "hole_masses_by_direction_mₑ": {"at 7° from [10−1]": 3.2, "at 27° from [101]": 12, "along b": "over 50"}, "hole_density_of_states_mass_mₑ": 7.3, "effective_density_of_valence_states_at_300_K_per_cm3": 4.9e+20, "distance_to_the_next_valence_band_of_its_spin_eV": 0.0}, "structure": {"cell": {"a": 6.8, "b": 7.118, "c": 11.806, "beta": 122.62}, "sites": [["Na", "4e", 0.3045, 0.1004, 0.7681], ["Os", "2a", 0, 0, 0], ["Br", "4e", 0.1163, 0.0207, 0.2399], ["Br", "4e", 0.2227, 0.7039, 0.0506], ["Br", "4e", 0.3551, 0.1879, 0.0571]], "relaxed_in": "r²SCAN+rVV10", "starting_structure": "a calculated one from the Alexandria database"}, "ground_state": {"method": "r²SCAN+rVV10", "program": "dft", "energy_above_hull_meV_per_atom": 7, "magnetic_order": "antiferromagnetic"}, "notes_on_the_results": {"notes": ["Electrons: 11.5 mₑ normal to the ab plane, 29.2 along a and 100 along b, with a harmonic mean of 22.9. Their density-of-states mass, with all bands and valleys, is 14.0 mₑ. At the edge's own wavevector, the next band of its spin lies 0.05 eV higher. Among the states within 0.1 eV of the edge, that vertical distance falls to zero.", "Holes: 3.21 mₑ at 7° from [10−1], 11.9 at 27° from [101] and 130 along b, with a harmonic mean of 7.45. Their density-of-states mass, with all bands and valleys, is 7.27 mₑ. At the edge's own wavevector, the next band of its spin lies 0.13 eV lower. Among the states within 0.1 eV of the edge, that vertical distance falls to zero.", "The gap of these bands, 0.46 eV, is well under HSE06's, 1.52, so their edges may be other states than the real ones, or have other shapes.", "The magnetic cell is twice as large as the crystal's primitive cell. That folds the bands, so the next band can be the same one, brought from another wavevector.", "The remaining notes are on the crystal's structure and ground state.", "By the formula's charges, its Os has four 5d electrons, and in an octahedron spin–orbit coupling usually leaves such an ion with no moment (J = 0). So the real crystal may well have no moments on Os, and no order of them. In our tests K₂OsBr₆ and Ba₂YIrO₆ kept their moments even with the coupling, though both are really non-magnetic (Warzanowski et al., doi:10.1103/PhysRevB.108.125120, 2023; and Hammerath et al., arXiv:1707.06027, 2017)."], "on_the_method": {"known_error": "We have no test on magnets or on bands as narrow as its electrons' and holes', whose masses depend strongly on the functional, and whose real carriers often hop as small polarons."}}, "run_times": {"this_property": ["r²SCAN+rVV10 single point with band energies, 8 runs (36 atoms, 48 k-points, spin-polarised): from 95 s (bands at 1 k-point) to 12 min (bands at 160 k-points) on 16 vCPUs (Intel Xeon), summing to 65 min.", "BoltzTraP2, band interpolation and Boltzmann transport (36 atoms, 16 bands, 317 irreducible k-points): 3 s on 4 vCPUs (Intel Xeon).", "Together these used 17 vCPU-hours."]}}